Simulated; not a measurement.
{"formula": "La2Ru3", "space_group": "Cmce", "property": "Mössbauer parameters", "of": {"nucleus": "99Ru"}, "method": {"name": "r²SCAN", "program": "dft", "known_error": "In our tests its isomer shifts missed 11 measured ones by 0.06 mm/s on average, of a range of 1.9."}, "notes": ["The parameters are for atoms at rest. Velocities are for the γ ray of 89.4 keV. The coupling is eQVzz, for the excited level's tabulated quadrupole moment Q of +231 mb (Stone, IAEA, INDC(NDS)-0833, 2021). A site's number counts its element's sites in the structure's order.", "The isomer shift is against Ru metal, from the density at the nucleus by a straight line that is fitted to the measured shifts of 11 sites. Four of those are complex ions, which we calculated in salts of our own choice. We haven't compared this nucleus's calculated couplings with measured ones."], "values": {"sites": {"Ru1": {"isomer_shift_mm_per_s": 0.29, "quadrupole_coupling_mm_per_s": 0.27, "Vzz_1e21_V_per_m2": 3.54, "asymmetry": 0.6, "Vzz_axis": "at 42° to its shortest bond (to Ru)"}, "Ru2": {"isomer_shift_mm_per_s": 0.18, "quadrupole_coupling_mm_per_s": -0.57, "Vzz_1e21_V_per_m2": -7.39, "asymmetry": 0.61, "Vzz_axis": "at 60° to its shortest bond (to Ru)"}}, "mean_isomer_shift_mm_per_s": 0.22}, "structure": {"cell": {"a": 6.045, "b": 9.861, "c": 7.37}, "sites": [["La", "8f", 0, 0.1666, 0.4081], ["Ru", "4a", 0, 0, 0], ["Ru", "8e", 0.25, 0.4347, 0.25]], "relaxed_in": "r²SCAN", "starting_structure": "a calculated one from the Alexandria database"}, "ground_state": {"method": "r²SCAN", "program": "dft", "energy_above_hull_meV_per_atom": 12, "magnetic_order": "none"}, "notes_on_the_results": {"notes": ["By Löwdin's projections, Ru1's d orbitals hold 7.24 electrons, and dxy + dx²−y² − (dxz + dyz)/2 − dz² is +0.15, with z along the axis of Vzz; Ru2's d orbitals hold 7.39 electrons, and dxy + dx²−y² − (dxz + dyz)/2 − dz² is +0.06, with z along the axis of Vzz. These counts move charge from anions to cations, so they compare only between sites with like neighbours, and to about 0.03 electron. A positive imbalance makes Vzz more positive, but uneven p orbitals, which aren't counted, often outweigh it."]}, "run_times": {"this_property": ["r²SCAN single point with electric field gradients, 2 runs (10 atoms): 14 s (896 k-points) and 31 s (1,728 k-points) on 16 vCPUs (AMD EPYC).", "r²SCAN single point (10 atoms, 384 k-points): 38 s on 4 vCPUs (AMD EPYC).", "Together these used 15 vCPU-minutes."]}}